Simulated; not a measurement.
{"step": "H2* → 2 H*", "covered_by": "F*, 12 in the cell, or 11.9 a nm²", "face": "Rh(111)", "about": "Part of a network of reactions for the thermal atomic layer deposition of Rh on itself. The slab was cut from the crystal at rev-vdW-DF2's lattice (a = 3.811 Å), and is 6.6 Å thick, with its lowest 50% of atoms held. In rev-vdW-DF2's tests of this slab with Cl, CO and an adatom, a finer k-mesh than the energies' moved an energy of adsorption by up to 0.01 eV (0.6%), a wider cell (where the site was the same) by 0.04 eV (2.1%), and more held layers by 0.06 eV (3.0%), where the percentages are of those energies' mean size. The clean slab has no moment in rev-vdW-DF2, but r²SCAN+rVV10 has a magnetic state that is 3 meV an atom lower, which isn't used.", "method": "Plane-wave PAW DFT in our DFT code. rev-vdW-DF2 made the structures and vibrations, from starts that learned potentials proposed, and r²SCAN+rVV10, optB88-vdW and RPBE are single points on those structures. optB88-vdW is close kin to rev-vdW-DF2, so their agreement shows little. RPBE has no dispersion, so it binds large fragments too weakly, to the slab and to each other. A star marks what is adsorbed. Energies are electronic, with no zero-point energy unless they say so. PET-MAD ran with D3 dispersion. The slab is Rh64, with its lowest 32 atoms held, in a cell of 1.01 nm² by 22.5 Å, with a dipole correction. Its k-mesh is 2×2 shifted for structures and 3×3 shifted for energies, which are extrapolated from a Gaussian smearing of 0.2 eV. Each energy had a search for lower electronic states. rev-vdW-DF2's also tested for a magnet, and the other methods have spin only where it found one. In a bond or a structure the slab's atoms are marked (s) and the layer's (l), and z is from the slab's highest atom under the layer alone. Atoms count as bonded within 1.22 times the sum of their covalent radii plus 0.1 Å, and hollows of different stacking aren't told apart. Wavenumbers are with the slab held still, so by the reduced mass the stretch of a bond to one of its atoms is too low, by up to about half where that atom is much the lighter. The layer is held still too, so the stretch of a heavy atom's bond to one of its light atoms can be several times too low. The layer's copies are spectators, and whatever the equation names is added to them. Every structure has that same count, which stay whole on the slab but are arranged anew, and its energy is taken against the layer alone, as its own search arranged it, which needn't be the lowest way. What is added can squeeze the spectators into the rest of a small cell, which can cost more than on a wide face at this coverage. Only a metal atom that is added, bare or in a complex, may bond to spectators, and not if one of its ligands is their like. Any other bond to one counts as another species, and so as another step. Whether such a layer would form, or last at a process's temperature, isn't tested here. Each reactant and product is at its lowest found, in a cell of its own with the whole layer. But H2* was sought by landing the free molecule, so a lower form may lie behind a barrier. A path may pass through such a form, and the values still count from the given one.", "the_layer_alone_in_rev-vdW-DF2": {"copies_by_their_bonds": {"F to 2 Rh": 6, "F to 1 Rh": 4, "F to 3 Rh": 2}}, "search": "The learned potential PET-MAD began 18 scans and 40 guesses with the bonds half made, tried tops in 64 further arrangements of the spectators, and refined the lowest. DFT tried 3 of its lowest paths, and a lower one may exist. Moves between sites, of the spectators too, are taken to be faster than the step.", "known_errors": ["Against 15 barriers of small molecules on Ru, Rh, Ir and NiAl, derived from measurements (three are those of functionals that match molecular beams, one of them RPBE), the mean absolute error was 0.41 eV (46% of the mean size) in rev-vdW-DF2, 0.50 (55%) in r²SCAN+rVV10, 0.35 (39%) in optB88-vdW and 0.16 (18%) in RPBE. On average rev-vdW-DF2 put the 7 from the gas 0.56 eV (77%) too low, the 5 splittings on the surface 0.29 eV (31%) too low and the 3 recombinations 0.28 eV (22%) too high. In rev-vdW-DF2, 29 differences between them of over 0.2 eV (0.87 on average) were 58% off, and 86% had the right sign. So rev-vdW-DF2 missed our pass mark (0.2 eV and 25%, with differences under 50% off and 85% right in sign). RPBE met it. Trends between faces are barely tested. No measured case had a halogen, a precursor or a large ligand, or was on Mo or a silicide.", "That check is of clean faces. Among spectators only two values were checked, water's binding among O on Ru and CO's barrier to burning among O on Rh (with 0.44 of a layer, against the measured 0.5), and the mean absolute error was 0.18 eV (20% of the mean size) in rev-vdW-DF2, 0.33 (37%) in r²SCAN+rVV10, 0.18 (21%) in optB88-vdW and 0.27 (30%) in RPBE. These are too few for a pass.", "A lower arrangement may exist. A fragment that is no step's reactant has seldom had such a start.", "Of 161 random states and tops on covered faces, a search twice as long from another seed found one lower by over 0.1 eV for 29 (18%), by 1.12 eV at most, and only a higher one for 25. It found one for 1 of the 2 that had none.", "In 14 random cases with no spin in the narrower cells, VASP's r²SCAN+rVV10 gave the saddles' heights over their two ends within 0.008 eV of this program's on average (1.0% of their mean size), and 0.04 eV at worst."], "outcome": "The top is a saddle that was converged on DFT's forces, with a negative curvature along its mode. DFT relaxations from its two sides gave the structures before and after it. Those could stop at 0.05 eV/Å, so either may be a shelf and no true minimum. The saddle's mode hardly changes the reacting H–H distance, so it's mainly another motion, such as a turn, a slide or an approach to the slab.", "top_above_the_reactants_eV": {"covered": {"rev-vdW-DF2": 0.72, "r²SCAN+rVV10": 0.7, "optB88-vdW": 0.79, "RPBE": 0.8, "range": "0.10 eV, 13% of their mean size (0.09 eV without RPBE)"}, "clean": {"rev-vdW-DF2": 0.02, "r²SCAN+rVV10": 0.01, "optB88-vdW": 0.04, "RPBE": 0.03}}, "top_above_the_free_molecule_eV": {"covered": {"rev-vdW-DF2": 0.39, "r²SCAN+rVV10": 0.26, "optB88-vdW": 0.52, "RPBE": 0.85, "range": "0.59 eV, 117% of their mean size (0.26 eV without RPBE)", "signs": "agree"}, "clean": {"rev-vdW-DF2": -0.45, "r²SCAN+rVV10": -0.64, "optB88-vdW": -0.35, "RPBE": -0.19}}, "top_above_the_products_eV": {"covered": {"rev-vdW-DF2": 0.08, "r²SCAN+rVV10": 0.14, "optB88-vdW": 0.04, "RPBE": -0.01, "range": "0.15 eV, of values near zero (0.10 eV without RPBE)"}, "clean": {"rev-vdW-DF2": 0.59, "r²SCAN+rVV10": 0.63, "optB88-vdW": 0.57, "RPBE": 0.55}}, "reaction_energy_eV": {"covered": {"rev-vdW-DF2": 0.64, "r²SCAN+rVV10": 0.56, "optB88-vdW": 0.75, "RPBE": 0.81, "range": "0.25 eV, 36% of their mean size (0.19 eV without RPBE)", "signs": "agree"}, "clean": {"rev-vdW-DF2": -0.57, "r²SCAN+rVV10": -0.62, "optB88-vdW": -0.53, "RPBE": -0.53}}, "rise_of_the_top_from_the_clean_face_eV": {"rev-vdW-DF2": 0.84, "r²SCAN+rVV10": 0.91, "optB88-vdW": 0.87, "RPBE": 1.04, "range": "0.20 eV, 22% of their mean size (0.07 eV without RPBE)", "signs": "agree"}, "entrance": {"about": "A rough estimate of what it costs to get through the layer. PET-MAD pressed the molecule through the layer onto the slab and lifted it off in several ways, and DFT relaxed only the highest point of the lowest one or two, with the height of its centre held and springs that keep its bonds from stretching far, which can raise it. A point whose layer then moved by over 0.8 Å is passed over, so the easiest way in may be lower. It lay 2.6 Å from the slab. That is no saddle, it includes any rearranging of the layer, and the factor has no entropy. The layer moved by up to 0.3 Å in that relaxation, so a point further in may lie higher.", "above_the_free_molecule_eV": {"rev-vdW-DF2": 0.21, "r²SCAN+rVV10": 0.13, "optB88-vdW": 0.2, "RPBE": 0.5, "range": "0.37 eV, 142% of their mean size (0.08 eV without RPBE)", "signs": "agree"}, "°C": [200, 300, 400], "log10_Boltzmann_factor": {"rev-vdW-DF2": [-2.2, -1.8, -1.6], "r²SCAN+rVV10": [-1.4, -1.1, -1.0], "optB88-vdW": [-2.1, -1.7, -1.5], "RPBE": [-5.4, -4.4, -3.8], "range": [4.0, 3.3, 2.8], "range_without_RPBE": [0.8, 0.7, 0.6]}}, "rates": {"about": "By transition-state theory, at kT/h over the highest in free energy of the top and the two sides, with no tunnelling, diffusion or count of equivalent paths. Where two fragments meet, a constant is per site, and is to be multiplied by both coverages. The adsorbate's atoms vibrate harmonically on a rigid slab, with imaginary modes and those under 50 cm⁻¹ raised to that, which understates the entropy of what is loosely bound. They leave out the layer's own vibrations and the entropy of its arrangements.", "°C": [200, 300, 400], "forward": {"rev-vdW-DF2_zero_point_change_to_the_top_eV": -0.08, "rev-vdW-DF2_prefactor_over_the_top_at_300_°C_per_s": "4.1e+12", "log10_rate_constant_per_s": {"rev-vdW-DF2": [5.8, 7.0, 7.8], "r²SCAN+rVV10": [6.0, 7.1, 8.0], "optB88-vdW": [4.9, 6.2, 7.2], "RPBE": [4.2, 5.6, 6.7], "range": [1.8, 1.5, 1.3], "range_without_RPBE": [1.1, 0.9, 0.8]}}, "backward": {"rev-vdW-DF2_zero_point_change_to_the_top_eV": -0.04, "rev-vdW-DF2_prefactor_over_the_top_at_300_°C_per_s": "1.7e+13", "log10_rate_constant_per_s": {"rev-vdW-DF2": [12.8, 12.9, 13.1], "r²SCAN+rVV10": [12.1, 12.4, 12.6], "optB88-vdW": [13.0, 13.1, 13.1], "RPBE": [13.0, 13.1, 13.1], "range": [0.9, 0.7, 0.5], "range_without_RPBE": [0.9, 0.7, 0.5]}}, "from_the_gas": {"about": "Of an ideal gas that is trapped at every collision, and then either leaves or takes this step, on 15 sites a nm². It assumes a free way to where the path begins, which may be a ready hole in the layer, so the real chance may be orders of magnitude lower, as by the entrance's factor.", "collisions_per_site_and_s_at_10_Pa": [57000.0, 52000.0, 48000.0], "log10_chance_per_collision_if_the_way_in_is_free": {"rev-vdW-DF2": [-6.2, -5.4, -4.9], "r²SCAN+rVV10": [-4.8, -4.3, -3.9], "optB88-vdW": [-7.7, -6.7, -6.0], "RPBE": [-11.8, -10.1, -8.9], "range": [7.0, 5.8, 5.0], "range_without_RPBE": [2.9, 2.4, 2.1]}}}, "in_rev-vdW-DF2": {"apart": {"H2*": "H to 1 Rh (×2)", "H*": "H to 3 Rh"}, "along_the_path": {"before": {"eV_against_the_top_on_the_structures_mesh": -0.71, "parting_H1–H2_Å": 0.84, "bonded": "H to 1 Rh (×2)"}, "top": {"eV_against_the_top_on_the_structures_mesh": 0.0, "parting_H1–H2_Å": 1.89, "bonded": "H to 2 Rh; H to 1 Rh"}, "after": {"eV_against_the_top_on_the_structures_mesh": -0.12, "parting_H1–H2_Å": 2.2, "bonded": "H to 3 Rh; H to 2 Rh"}}, "at_the_top": {"bonds_to_the_slab_Å": {"H1–Rh(s)": [1.7, 1.83], "H2–Rh(s)": [1.58]}, "bader_charge_e": 0.09, "bader_charges_e": {"H1": -0.03, "H2": 0.12}, "work_function_eV": {"the_layer_alone": 8.14, "with_it": 8.13}, "wavenumbers_cm-1": "320 416 516 820 1437 1932", "to_the_nearest_spectators_Å": ["H2–F(l) 2.09", "H1–F(l) 2.30", "H2–F(l) 2.41"], "structure_Å": "H1 0.00 0.00 0.98; H2 -1.85 -0.13 1.37; Rh(s) -1.31 0.54 0.05; Rh(s) 1.40 0.57 -0.05; F(l) -2.63 -1.99 1.90; F(l) 0.26 -2.10 1.88; F(l) -4.06 0.66 1.88"}}, "doubts": ["Some of these results are doubtful; see the notes after them."], "notes_on_the_results": {"doubts": ["On PET-MAD 30 of 40 starts of H2* on the clean face broke up, so it may split as it lands. Its state is only the lowest that stayed whole.", "On a rigid slab the saddle has no imaginary mode, so its lowest one is left out of the rates."]}, "run_times": ["a search for a fragment's layers with the learned potential PET-MAD (88 atoms): 1,709 s on 16 vCPUs (AMD EPYC).", "anneals by molecular dynamics, and relaxations with a learned potential, and not DFT (76 atoms): 104 s on one shared H100.", "relaxations with a learned potential, and not DFT (76 atoms): 2 s on one shared H100.", "rev-vdW-DF2 relaxation of a slab in our DFT code, 4 runs (76 atoms): 58 to 104 s each on 16 vCPUs (AMD EPYC).", "rev-vdW-DF2 single point on a slab in our DFT code, with a search for lower electronic states, 3 runs (76 to 78 atoms): 21 to 317 s each on 16 vCPUs (AMD EPYC).", "a search for a fragment's poses with the learned potential PET-MAD (66 atoms): 152 s on 16 vCPUs (AMD EPYC).", "a search for a step's saddles with the learned potential PET-MAD, 2 runs (66 to 78 atoms): 531 to 983 s each on 16 vCPUs (AMD EPYC).", "a search for a fragment's poses among spectators with the learned potential PET-MAD (78 atoms): 352 s on 16 vCPUs (AMD EPYC).", "rev-vdW-DF2 search for a saddle and its ends in our DFT code, with the learned potential PET-MAD choosing the steps (78 atoms): 2,640 s on 16 vCPUs (Intel Xeon).", "r²SCAN+rVV10 single point on a slab in our DFT code, with a search for lower electronic states, 2 runs (76 to 78 atoms): 120 to 167 s each on 16 vCPUs (AMD EPYC).", "optB88-vdW single point on a slab in our DFT code, with a search for lower electronic states, 2 runs (76 to 78 atoms): 36 to 72 s each on 16 vCPUs (AMD EPYC, Intel Xeon).", "RPBE single point on a slab in our DFT code, with a search for lower electronic states, 2 runs (76 to 78 atoms): 35 to 53 s each on 16 vCPUs (AMD EPYC).", "rev-vdW-DF2 force constants of an adsorbate by finite differences in our DFT code (78 atoms): 147 s on 16 vCPUs (AMD EPYC)."]}